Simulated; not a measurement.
{"formula": "LiTaO3", "space_group": "R3c", "property": "the band gap in LAK, TASK, mTASK or HLE17, semilocal stand-ins for a hybrid", "method": {"name": "a meta-GGA made for gaps, starting from the crystal as relaxed in r²SCAN", "program": "VASP 6.6.1", "settings": {"functional": "HLE17"}, "run_in": "HLE17", "in_general": "Each meta-GGA is self-consistent on the ground state's structure and magnetic order, without spin–orbit coupling. Against measured gaps, our mean signed errors for s–p semiconductors and for insulators over 4.5 eV were: TASK +0.1 and −0.5 eV, mTASK +0.4 and +0.5, LAK −0.2 and −2.4, HLE17 −0.3 and −1.7, and r²SCAN −0.6 and −2.5. All were low for oxides with empty d shells, and TASK averaged −0.7 in oxides and fluorides. VASP gives the levels, and our own scripts find the band edges. Any check in GPAW calls Libxc through a wrapper of our own for LAK and HLE17, and makes some of its PAW files afresh.", "caveats": ["HLE17's authors scaled its exchange and correlation empirically, partly to match semiconductors' measured band gaps, and this crystal may have been among those used."]}, "values": {"band_gap_in_HLE17_in_eV": 3.86, "excess_of_the_least_direct_gap_over_the_band_gap_in_HLE17_in_eV": 0.01}, "structure": {"cell": {"a": 5.136, "c": 13.8}, "sites": [["Li", "6a", 0, 0, 0], ["Ta", "6a", 0, 0, 0.2168], ["O", "18b", 0.0471, 0.3437, 0.2856]], "relaxed_in": "r²SCAN", "starting_structure": "a measured one from the Crystallography Open Database"}, "notes_on_the_results": {"notes": ["Band gap in HLE17, by VASP, on the structure that r²SCAN gave: 3.86 eV, indirect, from a point near k = (0.04, 0, 0.42) to Γ. At their nearest, the two edges' k-points lie 0.20 Å⁻¹ apart. The least direct gap is 3.88 eV, at Γ. Here k is in the reciprocal axes of the conventional cell.", "Band gap in r²SCAN itself, by our DFT code in the ground state: 4.36 eV, indirect, from a point near k = (0.01, 0.03, 0.47) to Γ."]}, "run_times": {"this_calculation": ["VASP, HLE17 ground state and band-edge search (10 atoms, 108 k-points): 98 s on 16 vCPUs (AMD EPYC)."]}}